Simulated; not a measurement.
{"formula": "BaPt2GeBi", "space_group": "P2_1/m", "property": "relaxed structure and formation energy", "method": {"name": "r²SCAN", "program": "dft", "known_error": "On compounds other than oxides and halides in our tests, it missed measured formation enthalpies by 0.06 eV per atom and volumes by 1.6% on average. Its competing phases and elements may have used any of our builds. Put on one zero, their energies agreed within 0.13 meV per atom in nine of ten, but about one magnetic run in fifty ended in another state."}, "notes": ["A learned potential took the relaxation's first steps, and DFT finished it. No distortion of lower symmetry was looked for, except any that an order of spins or orbitals brings, so the crystal may be unstable against one.", "The values with spin–orbit coupling rest on a further run, with no atom moved. All the others leave it out. In our tests on four compounds of Pb, formation energies lay 0.12 eV per atom below measured enthalpies on average without the coupling, and 0.03 below with it.", "The hull is built from a list of measured and predicted phases of these elements, in the same method. Most of those were relaxed by a learned potential and then loosely by DFT, which in a few left the potential's cell as it was.", "In our tests the cohesive energies of 22 transition metals missed by 0.4 eV per atom on average, and a compound carries its elements' errors in proportion.", "Without spin–orbit coupling, which lowers free atoms of Tl, Pb, Bi and Po, the cohesive energy is too high.", "The states at the Fermi level are averaged over about 0.1 eV.", "A label such as Pt1 counts that element's sites, in the structure's order.", "Our list of phases has no other structure of this formula, so none was compared."], "structure": {"cell": {"a": 4.819, "b": 4.69, "c": 10.396, "beta": 90.82}, "sites": [["Ba", "2e", 0.2393, 0.25, 0.2668], ["Pt", "2e", 0.248, 0.25, 0.8381], ["Pt", "2e", 0.6979, 0.25, 0.4942], ["Ge", "2e", 0.219, 0.25, 0.5998], ["Bi", "2e", 0.7473, 0.25, 0.999]], "relaxed_in": "r²SCAN", "before_relaxation": {"source": "a calculated one from the Open Quantum Materials Database", "space_group": "P2_1/m", "cell": {"a": 4.845, "b": 4.72, "c": 10.534, "beta": 90.7}, "sites": [["Ba", "2e", 0.2438, 0.25, 0.2673], ["Pt", "2e", 0.2396, 0.25, 0.8363], ["Pt", "2e", 0.7007, 0.25, 0.4956], ["Ge", "2e", 0.2155, 0.25, 0.5992], ["Bi", "2e", 0.7458, 0.25, 0.999]]}}, "values": {"formation_energy_eV_per_atom": -0.749, "energy_above_hull_meV_per_atom": 24, "cohesive_energy_eV_per_atom": 4.66, "band_gap_eV": 0.0, "states_at_fermi_level_per_eV_per_atom": 0.34, "unenhanced_sommerfeld_coefficient_mJ_per_K2_per_mol_of_atoms": 0.8, "density_g_per_cm3": 11.44, "volume_Å3_per_atom": 23.49, "magnetic_order": "none", "formation_energy_with_spin_orbit_eV_per_atom": -0.699, "band_gap_with_spin_orbit_eV": 0.0, "states_at_fermi_level_with_spin_orbit_per_eV_per_atom": 0.34, "dimensions_of_bonding": 3, "is_polar": false, "nearest_neighbours_Å": {"Pt–Ge": 2.48, "Pt–Bi": 2.89, "Ba–Pt": 3.21}, "neighbours": {"Ba": "8 Pt at 3.21 to 3.59 Å, 3 Ge (1 at 3.46 and 2 at 3.52 Å) and 4 Bi (3 at 3.63 and 1 at 3.73 Å) [2 more Ge at 3.76 Å]", "Pt1": "1 Ge at 2.48 Å, 4 Bi (2 at 2.89, 1 at 2.91 and 1 at 2.96 Å) and 4 Ba (2 at 3.48 and 2 at 3.59 Å)", "Pt2": "4 Ge (3 at 2.57 and 1 at 2.73 Å), 2 Pt at 3.03 Å and 4 Ba (1 at 3.21, 2 at 3.43 and 1 at 3.55 Å)", "Ge": "5 Pt (1 at 2.48, 3 at 2.57 and 1 at 2.73 Å) and 3 Ba (1 at 3.46 and 2 at 3.52 Å) [2 more Ba at 3.76 Å]", "Bi": "4 Pt (2 at 2.89, 1 at 2.91 and 1 at 2.96 Å), 4 Bi (2 at 3.34 and 2 at 3.38 Å) and 4 Ba (3 at 3.63 and 1 at 3.73 Å) [distorted cuboctahedron]"}, "shortest_distances_of_other_pairs_Å": {"Ge–Ge": 3.76}, "lowest_mixture_of_other_formulas": [{"formula": "BaPt2Bi2", "space_group": "P2_1/m", "share_of_atoms": 0.5, "formation_energy_eV_per_atom": -0.694, "structure_is_by_analogy": true}, {"formula": "BaPt2Ge2", "space_group": "C2/c", "share_of_atoms": 0.5, "formation_energy_eV_per_atom": -0.85, "structure_is_from": "OQMD"}], "energy_above_that_mixture_meV_per_atom": 24}, "notes_on_the_results": {"notes": ["The formation energy is relative to bcc Ba, fcc Pt, diamond Ge and rhombohedral Bi.", "No lower state came from starting with parallel spins."]}, "run_times": {"relaxation_and_ground_state": ["The learned potential PET-MAD, first guess at the structure, which DFT may not use (10 atoms): 12 s on 4 vCPUs (Intel Xeon).", "r²SCAN single point, 2 runs (10 atoms): 14 s (50 k-points, spin-polarised) and 16 s (144 k-points, light settings) on 4 vCPUs (AMD EPYC).", "r²SCAN single point, 3 runs (10 atoms): from 9 s (144 k-points, spin-polarised, light settings) to 13 s (360 k-points) on 16 vCPUs (AMD EPYC), summing to 35 s.", "r²SCAN relaxation (10 atoms, 168 k-points, 8 steps): 19 s on 16 vCPUs (AMD EPYC).", "r²SCAN single point with band energies (10 atoms, 196 k-points, bands at 282 k-points): 14 s on 16 vCPUs (AMD EPYC).", "r²SCAN single point with density of states (10 atoms, 72 k-points, 576-point k-mesh for the density of states): 19 s on 16 vCPUs (AMD EPYC).", "r²SCAN+SOC single point with density of states (10 atoms, 72 k-points, 576-point k-mesh for the density of states): 46 s on 16 vCPUs (AMD EPYC).", "Together these used 38 vCPU-minutes."]}}